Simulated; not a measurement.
{"material": "amorphous SiO₂/largely crystalline HfO₂ with an oxide layer of 75% V and 25% Sc", "family": "dipole layers between amorphous silica and largely crystalline hafnia", "design": {"dopant": "V", "codopant": "Sc", "share": 25}, "added_cations_1e14_per_cm2": {"Sc": 1.81, "V": 5.44}, "method": "Learned potentials made this structure. NEP89 quenched the two films, and PET-MAD relaxed them, and then, with every mass set to 25 u, melted the middle of the stack at 5000 K, held it at 3200 K for 4.5 ps, cooled it to 1400 K in 9 ps and then to 100 K, and relaxed it. r²SCAN at 500 eV (PAW, Γ point, dipole correction) then relaxed it for up to 12 steps, towards 0.12 eV/Å. Atoms tagged 0 stayed where the potentials put them, and those tagged 2 moved as one body. The undoped stacks' and crystalline oxides' values were calculated beforehand in the DFT code, with the same PAW files. A threshold shift is the vacuum step of a blank, which is the same stack with a layer of HfO₂, less this stack's.", "check_against_measurements": "This method missed its check: for six elements, differences between mean shifts were 0.32 V off, where 0.25 was allowed and predicting no change gives 0.44. That supports a large change's direction, and not its size. The other quantities are unchecked. Measured with Sc alone, in other stacks: −0.05 V for a whole film of its oxide, with fixed charge taken out (Adachi et al., ECS Transactions 11(4), 157, 2007). No measured shift was compared for V.", "limits": "There is no silicon channel, gate metal or fixed charge, and the layer was put at the interface by hand. The potentials have no explicit long-range electrostatics. PET-MAD's energies favour large dipoles more than r²SCAN's do, so it probably exaggerates differences between layers. The slab's free faces can set its gap. The melt's height is fixed by an assumed volume for each oxide, which the added thickness mostly repeats.", "note": "This is one small glass. Its step scatters from glass to glass by 0.6 to 1.2 V, depending on the layer, so only the mean of many is a prediction. A state's shares are as the DFT code divides it among the atoms, and another division would give other shares.", "zero_of_the_shifts": "The blank only adds HfO₂ to HfO₂, which should shift nothing, yet its vacuum step lies 0.26 ± 0.05 V from that of the stack with no layer, for an unknown cause. So the zero of these shifts is unsure by about that much, and those from the blank were mostly more negative than the measured ones. This layer's mean shift is negative from the blank and positive from the stack with no layer, so the calculation doesn't show which way it moves a threshold.", "threshold_shift_of_all_cells_V": {"mean": -0.127, "standard_error": 0.072, "cells": 121, "mean_from_the_stack_with_no_layer": 0.141}, "r2SCAN": {"vacuum_step_hafnia_less_silica_eV": -0.965, "slab_gap_eV": 1.95, "highest_filled_state_shares": {"Si": 0.0, "O": 0.93, "Hf": 0.06, "V": 0.01, "Sc": 0.0}, "lowest_empty_state_shares": {"Si": 0.02, "O": 0.26, "Hf": 0.0, "V": 0.71, "Sc": 0.0}, "threshold_shift_V": -0.867, "largest_force_left_eV_per_angstrom": 0.094, "dopants": {"Sc": {"effective_coordination_number": 4.82, "oxygen_bond_angstrom": 2.049, "share_of_its_oxygens_on_Si": 0.33, "share_of_its_oxygens_on_Hf": 0.33}, "V": {"effective_coordination_number": 3.77, "oxygen_bond_angstrom": 1.71, "share_of_its_oxygens_on_Si": 0.46, "share_of_its_oxygens_on_Hf": 0.29}}, "Si_O_Si_bridges": 40, "oxygens_on_one_Si": 16, "O_O_bonds": 0}, "structure_from_the_learned_potentials": {"cell_angstrom": [10.5, 10.5, 30.0], "elements": "Si O O O O Si O Si O O O O O O O O Si O O O O Si Si O Si Si Si Si O O O O O O O O O Si O O O Si Si O O O Si O Si Si Si Si O O Si O O O O O O O Si Si O O Si Si O Si O O Hf O O O Hf O O Hf O Hf Hf Hf O O O Hf Hf Hf O O O O O O O O O O O Hf O Hf Hf O O O Hf Hf O Hf O Hf O O O O O Hf Hf O O O O O Hf O O O O Hf Hf O Hf O O O O O O O Hf Hf O V O O O O O O V Sc O V Sc O O V O O O O O V O O O V", "tags": "11111001100110100000000001110111011111111100100110011011011010110000000121211111112121121212121212212222112111111121222221222111221221112222122211111111111111111111111111", "positions_angstrom": [[3.596, 8.103, 12.57], [7.759, 2.74, 9.544], [0.64, 7.657, 14.974], [0.907, 6.54, 12.463], [3.951, 0.176, 10.362], [8.188, 0.898, 6.953], [1.486, 5.811, 5.305], [2.618, 0.165, 11.253], [8.904, 9.031, 10.684], [5.612, 6.841, 7.301], [10.018, 4.666, 8.564], [5.084, 8.774, 12.422], [6.719, 2.91, 13.569], [2.063, 1.444, 7.924], [7.2, 7.271, 11.153], [3.98, 1.221, 5.976], [5.26, 0.381, 6.547], [0.76, 6.857, 7.62], [5.217, 0.581, 8.147], [10.128, 4.132, 6.057], [8.543, 2.496, 7.28], [6.962, 6.324, 8.1], [1.515, 7.2, 6.214], [6.756, 0.891, 6.141], [4.861, 9.972, 9.255], [2.002, 5.873, 11.461], [8.532, 1.275, 9.502], [4.957, 2.243, 17.04], [9.312, 0.175, 5.979], [2.375, 1.587, 11.998], [5.652, 0.967, 12.161], [3.299, 6.872, 11.534], [3.102, 7.544, 6.427], [3.352, 7.558, 14.05], [4.237, 3.025, 13.092], [2.601, 9.386, 12.24], [6.238, 9.397, 9.945], [2.675, 3.003, 12.75], [1.422, 10.464, 10.204], [10.126, 1.518, 9.261], [6.56, 5.266, 9.322], [5.616, 2.564, 12.43], [1.259, 4.335, 6.018], [4.125, 8.691, 8.562], [1.513, 5.775, 9.921], [7.865, 5.227, 7.234], [2.407, 1.551, 6.294], [4.846, 3.719, 16.313], [5.802, 10.096, 13.012], [0.943, 5.465, 8.441], [9.067, 4.085, 7.313], [7.544, 8.416, 10.018], [7.431, 9.836, 13.109], [0.387, 9.993, 7.844], [10.448, 7.353, 13.481], [2.836, 0.796, 19.202], [1.448, 0.438, 5.598], [8.26, 0.843, 11.038], [5.8, 3.398, 11.069], [7.754, 7.709, 8.532], [2.265, 4.335, 11.936], [8.077, 10.421, 8.299], [7.066, 4.028, 10.269], [3.933, 10.354, 15.522], [0.643, 8.482, 5.661], [5.111, 9.277, 6.222], [0.287, 9.986, 6.22], [4.492, 8.036, 7.105], [2.027, 2.975, 5.56], [0.948, 0.635, 8.845], [1.867, 4.512, 7.521], [2.416, 10.034, 14.95], [8.444, 9.676, 23.157], [8.939, 4.323, 18.68], [4.563, 9.669, 24.643], [5.999, 5.964, 20.678], [2.252, 2.769, 19.206], [8.749, 2.677, 21.078], [1.176, 7.536, 20.045], [2.622, 7.964, 15.846], [8.531, 9.641, 21.014], [9.3, 5.104, 16.951], [0.609, 0.915, 24.254], [2.243, 9.391, 19.413], [7.329, 0.927, 22.874], [9.116, 6.159, 20.942], [9.033, 6.558, 13.467], [5.861, 0.922, 24.268], [9.831, 8.031, 20.58], [3.201, 6.16, 23.163], [5.778, 6.038, 17.414], [1.754, 9.662, 24.681], [6.278, 0.198, 19.774], [4.563, 6.164, 24.645], [3.419, 6.083, 21.048], [1.756, 6.16, 24.682], [6.468, 8.181, 19.549], [7.008, 6.176, 24.695], [1.758, 2.661, 24.681], [0.428, 6.244, 17.649], [4.613, 4.42, 22.68], [0.611, 7.913, 24.258], [4.609, 0.917, 22.682], [0.61, 4.413, 24.257], [10.008, 8.091, 17.017], [4.157, 9.064, 16.449], [4.566, 2.672, 24.636], [3.801, 4.762, 18.839], [4.711, 1.16, 20.467], [2.097, 6.214, 18.902], [1.969, 2.98, 14.202], [4.804, 7.578, 20.608], [10.482, 4.062, 15.701], [9.815, 4.276, 20.422], [9.856, 0.927, 22.67], [5.883, 2.697, 20.936], [9.861, 7.921, 22.674], [4.614, 7.912, 22.685], [9.814, 9.676, 24.628], [5.86, 4.422, 24.27], [8.446, 6.176, 23.163], [1.503, 8.735, 17.496], [7.331, 7.924, 22.877], [7.009, 2.674, 24.69], [7.006, 9.674, 24.687], [6.492, 1.824, 16.569], [4.928, 4.373, 20.666], [3.7, 9.585, 20.961], [2.082, 0.912, 22.866], [9.815, 6.17, 24.636], [8.657, 6.84, 16.429], [8.444, 2.677, 23.159], [3.199, 9.663, 23.164], [3.3, 2.798, 20.962], [9.636, 0.916, 20.469], [9.566, 9.744, 15.924], [9.858, 4.424, 22.674], [2.087, 7.911, 22.873], [7.331, 4.429, 22.879], [2.083, 4.412, 22.868], [0.568, 9.919, 20.394], [9.817, 2.672, 24.63], [5.862, 7.92, 24.272], [3.199, 2.664, 23.159], [8.075, 4.677, 11.382], [7.684, 6.11, 12.372], [8.6, 1.926, 15.206], [3.918, 1.262, 16.302], [3.542, 7.76, 19.039], [1.264, 4.62, 19.802], [8.755, 0.639, 18.702], [6.405, 5.809, 13.242], [8.892, 10.147, 12.179], [0.406, 10.286, 14.542], [4.7, 2.352, 18.604], [7.335, 9.517, 19.068], [8.329, 0.57, 16.813], [7.058, 9.647, 17.413], [0.552, 1.41, 15.931], [4.466, 5.196, 17.233], [10.154, 8.891, 13.036], [9.901, 0.735, 12.984], [3.075, 6.193, 16.776], [0.462, 2.268, 19.8], [5.144, 10.452, 14.441], [1.217, 2.914, 15.78], [7.694, 4.327, 15.81], [9.079, 8.447, 18.753], [2.092, 3.268, 17.224], [7.257, 2.854, 15.224]]}, "structure_after_r2SCAN": {"cell_angstrom": [10.5, 10.5, 30.0], "elements": "Si O O O O Si O Si O O O O O O O O Si O O O O Si Si O Si Si Si Si O O O O O O O O O Si O O O Si Si O O O Si O Si Si Si Si O O Si O O O O O O O Si Si O O Si Si O Si O O Hf O O O Hf O O Hf O Hf Hf Hf O O O Hf Hf Hf O O O O O O O O O O O Hf O Hf Hf O O O Hf Hf O Hf O Hf O O O O O Hf Hf O O O O O Hf O O O O Hf Hf O Hf O O O O O O O Hf Hf O V O O O O O O V Sc O V Sc O O V O O O O O V O O O V", "tags": "11111001100110100000000001110111011111111100100110011011011010110000000121211111112121121212121212212222112111111121222221222111221221112222122211111111111111111111111111", "positions_angstrom": [[3.568, 8.017, 12.559], [7.732, 2.687, 9.524], [0.541, 7.532, 14.93], [0.896, 6.45, 12.438], [3.929, 0.164, 10.346], [8.188, 0.898, 6.953], [1.486, 5.811, 5.305], [2.607, 0.118, 11.256], [8.882, 8.992, 10.677], [5.612, 6.841, 7.301], [10.018, 4.666, 8.564], [5.058, 8.677, 12.408], [6.739, 2.763, 13.528], [2.063, 1.444, 7.924], [7.16, 7.227, 11.121], [3.98, 1.221, 5.976], [5.26, 0.381, 6.547], [0.76, 6.857, 7.62], [5.217, 0.581, 8.147], [10.128, 4.132, 6.057], [8.543, 2.496, 7.28], [6.962, 6.324, 8.1], [1.515, 7.2, 6.214], [6.756, 0.891, 6.141], [4.861, 9.972, 9.255], [2.007, 5.803, 11.443], [8.525, 1.233, 9.506], [4.746, 2.049, 17.003], [9.312, 0.175, 5.979], [2.378, 1.519, 12.044], [5.578, 0.878, 12.164], [3.301, 6.792, 11.514], [3.102, 7.544, 6.427], [3.293, 7.449, 14.026], [4.242, 2.981, 13.09], [2.591, 9.306, 12.196], [6.234, 9.395, 9.947], [2.68, 2.962, 12.744], [1.406, 10.462, 10.206], [10.116, 1.506, 9.257], [6.531, 5.222, 9.288], [5.602, 2.481, 12.409], [1.259, 4.335, 6.018], [4.125, 8.691, 8.562], [1.508, 5.757, 9.91], [7.865, 5.227, 7.234], [2.407, 1.551, 6.294], [4.676, 3.532, 16.296], [5.745, 10.008, 13.013], [0.943, 5.465, 8.441], [9.067, 4.085, 7.313], [7.52, 8.394, 10.022], [7.375, 9.769, 13.119], [0.387, 9.993, 7.844], [10.392, 7.238, 13.426], [2.588, 0.528, 19.154], [1.448, 0.438, 5.598], [8.247, 0.802, 11.043], [5.773, 3.311, 11.039], [7.754, 7.709, 8.532], [2.286, 4.256, 11.863], [8.077, 10.421, 8.299], [7.018, 3.969, 10.23], [3.794, 10.191, 15.476], [0.643, 8.482, 5.661], [5.111, 9.277, 6.222], [0.287, 9.986, 6.22], [4.492, 8.036, 7.105], [2.027, 2.975, 5.56], [0.948, 0.635, 8.845], [1.867, 4.512, 7.521], [2.304, 9.839, 14.886], [8.178, 9.381, 23.101], [8.723, 4.091, 18.617], [4.297, 9.374, 24.587], [5.76, 5.68, 20.678], [1.999, 2.494, 19.158], [8.506, 2.392, 21.016], [0.945, 7.273, 19.988], [2.517, 7.783, 15.834], [8.269, 9.35, 20.939], [9.123, 4.909, 16.908], [0.343, 0.62, 24.198], [2.006, 9.124, 19.374], [7.062, 0.632, 22.817], [8.891, 5.872, 20.877], [8.988, 6.429, 13.407], [5.594, 0.627, 24.211], [9.596, 7.74, 20.526], [2.935, 5.866, 23.106], [5.565, 5.868, 17.388], [1.488, 9.368, 24.625], [5.992, -0.118, 19.709], [4.297, 5.869, 24.588], [3.167, 5.81, 20.972], [1.489, 5.865, 24.625], [6.27, 7.87, 19.54], [6.742, 5.881, 24.639], [1.492, 2.366, 24.624], [0.237, 6.022, 17.608], [4.347, 4.125, 22.623], [0.345, 7.618, 24.202], [4.343, 0.622, 22.626], [0.344, 4.118, 24.201], [9.835, 7.883, 16.976], [4.018, 8.922, 16.438], [4.3, 2.377, 24.58], [3.625, 4.525, 18.779], [4.456, 0.877, 20.424], [1.891, 5.939, 18.888], [1.945, 3.051, 14.178], [4.573, 7.298, 20.563], [10.288, 3.879, 15.627], [9.576, 3.986, 20.364], [9.59, 0.632, 22.614], [5.634, 2.39, 20.897], [9.594, 7.626, 22.618], [4.347, 7.617, 22.629], [9.547, 9.381, 24.572], [5.594, 4.128, 24.213], [8.18, 5.881, 23.106], [1.332, 8.528, 17.434], [7.065, 7.629, 22.821], [6.743, 2.379, 24.633], [6.74, 9.379, 24.63], [6.272, 1.602, 16.53], [4.702, 4.085, 20.626], [3.448, 9.293, 20.912], [1.816, 0.618, 22.81], [9.548, 5.876, 24.58], [8.523, 6.639, 16.306], [8.178, 2.382, 23.102], [2.933, 9.368, 23.108], [3.047, 2.524, 20.902], [9.392, 0.634, 20.42], [9.43, 9.592, 15.943], [9.592, 4.129, 22.617], [1.821, 7.616, 22.816], [7.065, 4.134, 22.822], [1.817, 4.117, 22.811], [0.324, 9.644, 20.348], [9.55, 2.377, 24.574], [5.596, 7.625, 24.215], [2.933, 2.369, 23.103], [8.03, 4.628, 11.332], [7.626, 6.038, 12.326], [8.464, 1.749, 15.314], [3.699, 1.113, 16.218], [3.325, 7.489, 18.981], [1.033, 4.338, 19.756], [8.487, 0.362, 18.668], [6.338, 5.718, 13.176], [8.845, 10.083, 12.186], [0.296, 10.085, 14.559], [4.455, 2.095, 18.563], [7.098, 9.228, 19.049], [8.05, 0.297, 16.794], [6.83, 9.34, 17.385], [0.533, 1.276, 15.74], [4.268, 5.007, 17.192], [10.075, 8.776, 12.991], [9.853, 0.633, 13.015], [2.862, 5.971, 16.715], [0.2, 1.986, 19.704], [5.044, 10.316, 14.436], [1.101, 2.819, 15.695], [7.466, 4.134, 15.846], [8.872, 8.166, 18.698], [1.889, 3.127, 17.194], [7.106, 2.657, 15.236]]}, "run_times": ["melt and quench of 2 cells with the learned potential PET-MAD, 64 runs (170 atoms): 3,135 to 6,532 s each on 4 vCPUs (AMD EPYC).", "r²SCAN relaxation, 127 runs (170 atoms): 95 to 1,466 s each on 16 vCPUs (AMD EPYC, Intel Xeon).", "HSE06 single point, 4 runs (170 atoms): 606 to 835 s each on 16 vCPUs (AMD EPYC)."]}